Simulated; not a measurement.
{"formula": "MgCd3(SeO3)4", "space_group": "P-1", "property": "band gap under pressure", "method": {"name": "r²SCAN, from cells of slightly less and more volume with the shape and atoms relaxed, at 0 K", "program": "dft", "known_error": "In our tests of r²SCAN on nine mostly stiff crystals without moments, the gap's dE/d ln V was on average 1.0 eV from the measured one and its dE/dP 7 meV per GPa, though a soft crystal's error per GPa can be many times that."}, "notes": ["The remaining notes are on the crystal's structure and ground state.", "The gap in r²SCAN is typically 20 to 30% too narrow, by our tests."], "values": {"gap_slope_with_pressure_meV_per_GPa": 37.6, "gap_slope_with_log_volume_eV": -1.82, "least_direct_gap_slope_with_log_volume_eV": -1.62, "hydrostatic_bulk_modulus_GPa": 48.3}, "structure": {"cell": {"a": 8.289, "b": 8.422, "c": 9.516, "alpha": 86.2, "beta": 64.74, "gamma": 78.7}, "sites": [["Mg", "1a", 0, 0, 0], ["Mg", "1g", 0, 0.5, 0.5], ["Cd", "2i", 0.1689, 0.0321, 0.315], ["Cd", "2i", 0.2582, 0.5933, 0.1431], ["Cd", "2i", 0.3641, 0.2128, 0.9058], ["Se", "2i", 0.0172, 0.668, 0.809], ["Se", "2i", 0.2039, 0.1769, 0.6259], ["Se", "2i", 0.3701, 0.6508, 0.4101], ["Se", "2i", 0.4312, 0.7852, 0.8367], ["O", "2i", 0.0345, 0.3412, 0.6648], ["O", "2i", 0.0421, 0.3139, 0.3438], ["O", "2i", 0.0882, 0.1361, 0.1194], ["O", "2i", 0.1205, 0.0344, 0.5684], ["O", "2i", 0.1412, 0.426, 0.0528], ["O", "2i", 0.1794, 0.1135, 0.8053], ["O", "2i", 0.2159, 0.8199, 0.9809], ["O", "2i", 0.2767, 0.4998, 0.3819], ["O", "2i", 0.3277, 0.7812, 0.2732], ["O", "2i", 0.4066, 0.404, 0.6991], ["O", "2i", 0.4777, 0.052, 0.1562], ["O", "2i", 0.4788, 0.3471, 0.0594]], "relaxed_in": "r²SCAN", "starting_structure": "a measured one from the Crystallography Open Database"}, "ground_state": {"method": "r²SCAN", "program": "dft", "energy_above_hull_meV_per_atom": 0, "band_gap_eV": 4.32, "magnetic_order": "none"}, "notes_on_the_results": {"notes": ["With 2% less and more volume (steps of 0.02 in ln V), and the shape and atoms relaxed, the pressure changes by +1.03 and −0.91 GPa, which is a bulk modulus of 48.3 GPa. Each 1% of volume changes a by 0.39%, b by 0.26% and c by 0.35%, and the angles too.", "The r²SCAN gap changes by +35 meV when squeezed and by −38 meV when stretched, so dE/d ln V is −1.82 eV and dE/dP is 37.6 meV per GPa.", "The least direct gap changes by +30 meV when squeezed and by −35 meV when stretched, so its dE/d ln V is −1.62 eV and its dE/dP is 33.6 meV per GPa."]}, "run_times": {"this_property": ["r²SCAN relaxation in a fixed cell, 9 runs (40 atoms, 80 k-points): from 1.9 min (4 steps) to 4.3 min (6 steps) on 16 vCPUs (Intel Xeon), summing to 29 min.", "r²SCAN single point with band energies, 3 runs (40 atoms, 3×3×3 k-mesh): from 52 s to 67 s (both of those: bands at 67 k-points) on 16 vCPUs (Intel Xeon), summing to 3.0 min.", "Together these used 8.6 vCPU-hours."]}}